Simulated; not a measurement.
{"formula": "Ba4Fe3Se10", "space_group": "P2_1/c", "property": "surface energy and band edges", "of": {"face": "(0 1 0)", "termination": "Se, with half a plane of Fe at 0.09 Å, Se at 0.29 Å, Se at 1.03 Å, Ba at 1.17 Å, Ba at 1.45 Å and FeSe2 at 2.01 Å beneath it as cut"}, "method": {"name": "r²SCAN+rVV10 on a slab", "program": "dft", "known_error": "Magnets with a gap are untested, and on ten faces of other crystals ionisation energies were on average 0.8 eV too low in r²SCAN and 0.4 eV off in HSE06, and up to 1.7 and 1.1 too low."}, "notes": ["The slab was started in the crystal's magnetic order, and no other was tried at the face.", "The band edges are the crystal's own, and leave out the face's states in the gap.", "The moments are sizes, for each element's outermost atoms, however deep those lie. Each is within a sphere whose radius is about 0.4 of its atom's shortest bond, so a change in that bond at the face changes the value by that alone.", "The cut isn't flat, but goes round some atoms.", "The slab's atoms weren't shaken in DFT, so any distortion that orders the orbitals at the face may have been missed. In our tests with a U on six faces whose ions have a choice of orbitals, shaking lowered two surface energies, by 12 and 23%.", "The slab is bare and stoichiometric. A learned potential (PET-OMat) chose its cut and starting positions, from which r²SCAN+rVV10 relaxed it, with its middle held. A reconstruction may have been missed.", "The remaining notes are on the crystal's structure and ground state.", "r²SCAN's large moments can open a gap in a chalcogenide or pnictide of Fe, Co or Ni that is really a metal, as FeSe is, though a real gap may also be over twice as wide.", "r²SCAN+rVV10 can choose the wrong magnetic order, or give one to a crystal that really has none."], "caution": "Some of these results are doubtful; see the notes after them.", "values": {"surface_energy_J_per_m2": 0.6, "ionisation_energy_eV": 4.83, "electron_affinity_eV": 4.3, "gap_at_face_eV": 0.13, "empty_surface_states_below_conduction_bottom_eV": 0.39, "tensile_surface_stress_averaged_over_directions_N_per_m": 0.2, "outer_atoms_move_out_from_slab_middle_A": {"Se": -0.12}, "moment_within_spheres_of_topmost_atoms_μB": {"Fe": 3.33}, "their_moment_within_spheres_in_the_crystal_μB": {"Fe": 3.59}}, "structure": {"cell": {"a": 8.833, "b": 8.793, "c": 12.663, "beta": 112.69}, "sites": [["Ba", "4e", 0.0605, 0.1222, 0.3341], ["Ba", "4e", 0.4695, 0.1543, 0.1537], ["Fe", "2a", 0, 0, 0], ["Fe", "4e", 0.223, 0.7117, 0.5262], ["Se", "4e", 0.0641, 0.222, 0.5889], ["Se", "4e", 0.2174, 0.6065, 0.6993], ["Se", "4e", 0.2255, 0.0109, 0.9081], ["Se", "4e", 0.3243, 0.5219, 0.089], ["Se", "4e", 0.4758, 0.2204, 0.4078]], "relaxed_in": "r²SCAN+rVV10", "starting_structure": "a calculated one from the Materials Project", "slab": {"atoms": 204, "thickness_A": 26.4, "surface_cell": {"a": 12.33, "b": 17.67, "gamma": 108.7}}}, "ground_state": {"method": "r²SCAN+rVV10", "program": "dft", "energy_above_hull_meV_per_atom": 0, "magnetic_order": "antiferromagnetic"}, "notes_on_the_results": {"notes": ["Relaxing moves Se atoms by up to 1.1 Å, so the values are of a face that has rearranged, and may no longer end as it was cut.", "HSE06 wasn't run on this slab, and so gives no band edges, but it gives the crystal a gap of 1.39 eV.", "The cut breaks 13.6 Ba–Se (3.27 to 3.52 Å), 2.9 Fe–Se (2.66 to 2.68 Å) and 1.0 Fe–Fe (2.64 Å) bonds per nm², besides 1.9 Ba–Se (3.96 Å) contacts, for the two new faces together.", "Another cut of this face gives 0.6 J/m²."]}, "run_times": {"this_property": ["The learned potential PET-OMat, first guess at the structure, which DFT may not use (68 atoms): 9 s on 4 vCPUs (Intel Xeon).", "The learned potential PET-OMat, screening and relaxations of candidate slabs, 7 runs: from 7 s (at most 96 atoms) to 6.5 min (at most 137 atoms, 8 faces) on 16 vCPUs (Intel Xeon), summing to 17 min.", "r²SCAN+rVV10 relaxation in a fixed cell, 8 runs (4 k-points, spin-polarised, cell with vacuum): from 6.7 min (136 atoms, 7 steps) to 21 min (204 atoms, 6 steps) on 32 vCPUs (Intel Xeon), summing to 1.9 h.", "r²SCAN+rVV10 relaxation in a fixed cell, 2 runs (4 k-points, spin-polarised, cell with vacuum): 3.2 min (68 atoms, 6 steps) and 16 min (136 atoms, 5 steps) on 16 vCPUs (Intel Xeon).", "r²SCAN+rVV10 single point, 10 runs (spin-polarised): from 1.7 min (68 atoms, 20 k-points) to 26 min (136 atoms, 9 k-points, cell with vacuum) on 16 vCPUs (Intel Xeon), summing to 81 min.", "r²SCAN+rVV10 single point, 4 runs (204 atoms, spin-polarised, cell with vacuum): from 6.4 min (4 k-points) to 27 min (6 k-points) on 32 vCPUs (Intel Xeon), summing to 73 min.", "r²SCAN+rVV10 single point with band energies, 4 runs (204 atoms, bands at 14 k-points, spin-polarised, cell with vacuum): from 40 min (4 k-points) to 80 min (6 k-points) on 32 vCPUs (Intel Xeon), summing to 4.2 h.", "r²SCAN+rVV10 single point with band energies, 3 runs (spin-polarised): from 39 s (68 atoms, 4 k-points, bands at 1 k-point) to 44 min (136 atoms, 9 k-points, bands at 14 k-points, cell with vacuum) on 16 vCPUs, summing to 45 min.", "HSE06 single point with band energies (68 atoms, 4 k-points, bands at 3 k-points, spin-polarised): 4.0 min on 32 vCPUs (AMD EPYC).", "HSE06 single point (68 atoms, 4 k-points, spin-polarised, cell with vacuum): 43 min on 16 vCPUs (Intel Xeon).", "Together these used 291 vCPU-hours.", "These runs were for 5 cuts of its faces together."]}}